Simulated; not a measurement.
{"material": "amorphous In₅₈Ga₁₉W₁₂Zn₁₁ oxide", "family": "amorphous oxide semiconductors", "design": {"base": "In", "second": "Ga", "second_percent": 19, "third": "Zn", "third_percent": 11, "fourth": "W", "fourth_percent": 12}, "nominal_atomic_percent": {"Ga": 7.24, "In": 22.1, "O": 61.9, "W": 4.57, "Zn": 4.19}, "method": "The learned potential PET-MAD-S 1.6 cooled 6 melts of about 100 atoms (starting temperature 3000 to 3400 K) at 66 to 230 K/ps, with its pressure corrected to DFT's, to 45% of their starting temperature, and then to 300 K in a few ps. r²SCAN+rVV10 then relaxed each glass's atoms and volume at 0 K. Springs kept the hot anions from pairing. So fast a quench leaves more disorder than a real glass has, and the composition may really crystallise or unmix. VASP then calculated the cells in r²SCAN+rVV10 at one k-point, without spin. A cell counts as relaxed if no force is over 0.15 eV/Å. A learned potential proposes how the ions follow a strain or a field, and directions in which it slides are pinned. That can leave one cell's modulus a fifth too high. The moduli are Voigt's averages, an upper bound. Neighbours are counted within 1.32 times the cation's usual distance to its three nearest anions, and their means are over the cations. The mean bond length averages each kind of bond's median. The formation energy is from the elements' crystals and molecules, whose runs had their own cutoff and k-meshes, with no correction. The electrons' responses are plain r²SCAN's. ε∞ is from our DFT code, by perturbation theory on a 3×3×3 mesh, with the cells as VASP had relaxed them. The ions' part of κ is VASP's, with Born charges from a finite field at one k-point. The spectrum is VASP's, of independent electrons on a 3×3×3 mesh, with the empty bands raised by HSE06's shift. Tauc's line is fitted where α is 30,000 to 200,000 per cm, and no gap is given where it ends well below the cells' lowest transitions. The index is at 633 nm, from our DFT code's ε∞, with that spectrum's dispersion.", "check_against_measurements": {"summary": "Against measurements on dense films and bulk glasses of oxides and oxynitrides, this method's mean error, and its root-mean-square error in a change, were: density 1% low and 5% (45 cases); Young's modulus 18% low and 21% (29 cases); index 1% high and 3% (34 cases); dielectric constant κ 3% low and 37% (76 cases); Tauc gap 13% low and 23% (31 cases, and 1 with no value). Over amorphous materials of all sorts, they were 1% high and 2% for 50 bond lengths, and 1% high and 13% for 53 coordination numbers. No formation energy or thermal conductivity was compared. Those cases had ε∞ from VASP's finite field at one k-point, so the index and κ with our DFT code's ε∞ haven't been compared with measurements.", "properties": {"density": {"bar": "met", "least_change_taken_as_resolved": "12%"}, "Young's modulus": {"bar": "missed, with an error in a change of 21% (23% among films), against a bar of 11% and 64% for predicting no change", "least_change_taken_as_resolved": "26%"}, "refractive index": {"bar": "missed, with an error in a change of 4.1% among films, against a bar of 3.5% and 19% for predicting no change", "least_change_taken_as_resolved": "7%"}, "dielectric constant κ": {"bar": "missed, with an error in a change of 37% (45% among films), against a bar of 15% and 90% for predicting no change", "least_change_taken_as_resolved": "57%"}, "mean bond length": {"bar": "missed, with an error in a change of 2.7% among films, against a bar of 2% and 22% for predicting no change", "least_change_taken_as_resolved": "4%"}, "mean coordination number": {"bar": "missed, with an error in a change of 13% (15% among films), against a bar of 10% and 69% for predicting no change", "least_change_taken_as_resolved": "17%"}}}, "density_g_per_cm3": {"mean": 6.54, "standard_error": 0.053, "cells": 5}, "youngs_modulus_gpa": {"mean": 97.991, "standard_error": 3.071, "cells": 5}, "refractive_index": {"mean": 2.092, "standard_error": 0.008, "cells": 3}, "static_dielectric_constant": {"mean": 16.174, "standard_error": 0.97, "cells": 3}, "tauc_gap_ev": {"mean": 3.076, "standard_error": 0.15, "cells": 3}, "mean_coordination": {"mean": 5.284, "standard_error": 0.033, "cells": 5}, "mean_bond_length_angstrom": {"mean": 2.066, "standard_error": 0.002, "cells": 5}, "formation_energy_ev_per_atom": {"mean": -1.893, "standard_error": 0.008, "cells": 5}, "reuss_lower_bound_on_youngs_modulus_gpa": 90.008, "neighbours": {"Ga": {"O": {"number": 4.639, "median_distance_angstrom": 1.896}}, "In": {"O": {"number": 5.691, "median_distance_angstrom": 2.163}}, "O": {"Ga": {"number": 0.54, "median_distance_angstrom": 1.896}, "In": {"number": 2.026, "median_distance_angstrom": 2.163}, "W": {"number": 0.385, "median_distance_angstrom": 1.858}, "Zn": {"number": 0.298, "median_distance_angstrom": 1.98}}, "W": {"O": {"number": 5.174, "median_distance_angstrom": 1.858}}, "Zn": {"O": {"number": 4.381, "median_distance_angstrom": 1.98}}}, "spectrum": {"note": "Near and below the gap it includes the defect states that so fast a quench leaves.", "photon_energy_ev": [2.1, 2.6, 3.1, 3.6, 4.1, 4.6, 5.1, 5.6, 6.1], "epsilon_2": [0.0, 0.004, 0.06, 0.284, 0.775, 1.381, 1.982, 2.657, 2.946]}, "notes_on_the_results": {"remarks": ["2 of the 6 melts showed Bragg peaks at first, and ended amorphous only when cooled again, faster.", "Cell 2 gave no relaxation. The relaxation stalled.", "HSE06's highest filled and lowest empty levels at Γ, which may be a defect's, lie 2.90, 3.07, 2.65 eV apart in the cells. It puts the six levels on each side of the gap 1.11 eV further apart, on average, than r²SCAN does.", "Tauc's line is fitted to the cells' mean r²SCAN spectrum of independent electrons, raised by that much, where α is 30,000 to 200,000 cm⁻¹. α first reaches 10,000 cm⁻¹ at 3.35 eV and 100,000 cm⁻¹ at 4.40 eV.", "The cells' own indices are 2.085, 2.107, 2.083, and those cells' mean density is 6.513 g/cm³."]}, "run_times": ["r²SCAN response to a field in our DFT code, 3 runs (98 to 103 atoms): 30 to 40 s each on one H100."]}